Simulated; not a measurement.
{"formula": "MgCO3", "space_group": "Pnma", "property": "effective masses", "method": {"name": "r²SCAN without spin–orbit coupling or phonons, as the bare bands' conductivity masses, averaged over each edge's carriers at 300 K", "program": "The DFT code and BoltzTraP2 26.3.1", "known_error": "We have no test on bands as narrow as its holes', whose masses depend strongly on the functional, and whose real carriers often hop as small polarons, while in our tests the electrons' masses of 12 semiconductors were 8% off HSE06's."}, "notes": ["A carrier's mass is the harmonic mean over directions.", "The distance to the next band is the least at one k-point, among the states within 0.1 eV of the edge.", "Coordinates of k are in the reciprocal axes of the conventional cell.", "The remaining notes are on the crystal's structure and ground state.", "The gap in r²SCAN is typically 20 to 30% too narrow, by our tests."], "values": {"electron_mass_mₑ": 2.0, "electron_masses_by_direction_mₑ": {"along a": 1.5, "along c": 1.7, "along b": 4.6}, "electron_density_of_states_mass_mₑ": 3.3, "effective_density_of_conduction_states_at_300_K_per_cm3": 1.5e+20, "conduction_bottom_at": "near k = (0, 0, 0.43)", "distance_to_the_next_conduction_band_eV": 0.0, "hole_mass_mₑ": 5.2, "hole_masses_by_direction_mₑ": {"along b": 2.7, "along c": 9.1, "along a": 11}, "hole_density_of_states_mass_mₑ": 9.6, "effective_density_of_valence_states_at_300_K_per_cm3": 7.5e+20, "valence_top_at": "near k = (0, 0, 0.29)", "distance_to_the_next_valence_band_eV": 0.0}, "structure": {"cell": {"a": 5.844, "b": 7.561, "c": 4.339}, "sites": [["Mg", "4a", 0, 0, 0], ["C", "4c", 0.1344, 0.25, 0.4964], ["O", "4c", 0.0481, 0.25, 0.2262], ["O", "8d", 0.1829, 0.1031, 0.6317]], "relaxed_in": "r²SCAN", "starting_structure": "a calculated one from the Alexandria database"}, "ground_state": {"method": "r²SCAN", "program": "dft", "energy_above_hull_meV_per_atom": 41, "magnetic_order": "none"}, "notes_on_the_results": {"notes": ["The remaining notes are on the crystal's structure and ground state.", "The crystal lies 41 meV per atom above another structure of this formula, a measured one (COD 9000971) in space group R-3c."]}, "run_times": {"this_property": ["r²SCAN single point with band energies, 6 runs (20 atoms, 48 k-points): from 5 s (bands at 52 k-points) to 14 s (bands at 320 k-points) on 16 vCPUs, summing to 58 s.", "r²SCAN single point with band energies (20 atoms, 48 k-points, bands at 2 k-points): 5 s on 4 vCPUs (AMD EPYC).", "BoltzTraP2, band interpolation and Boltzmann transport (20 atoms, 6 bands, 609 irreducible k-points): 24 s on 4 vCPUs (AMD EPYC).", "Together these used 17 vCPU-minutes."]}}